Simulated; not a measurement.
{"formula": "Pd3Sn", "space_group": "Pm-3m", "property": "vacancy", "of": {"defect": "Sn vacancy", "charge": 0}, "method": {"name": "r²SCAN supercell, relaxed in a fixed cell", "program": "dft", "known_error": "In 25 pure metals the vacancy's energy was 0.3 eV from the measured one on average and up to 1.1 eV off; no alloy or metallic compound was checked, and of magnetic compounds only two oxides, whose O vacancies were 0.3 and 0.9 eV too high."}, "notes": ["It is in a supercell of 48 atoms that repeats every 9.8 Å.", "In the compound the chemical potential of Sn is at most its element's, and wherever it is lower, the vacancy costs less by as much.", "The values leave out spin–orbit coupling."], "caution": "The crystal's structure or ground state is in some doubt; see the notes after the results.", "structure": {"cell": {"a": 4.002}, "sites": [["Pd", "3c", 0, 0.5, 0.5], ["Sn", "1a", 0, 0, 0]], "relaxed_in": "r²SCAN", "starting_structure": "a measured one from the Crystallography Open Database"}, "values": {"formation_energy_with_its_atom_put_in_its_element_eV": 3.59, "the_same_with_no_atom_moved_eV": 3.65, "element_as": "grey Sn (space group Fd-3m)", "change_of_net_moment_muB": 0.0}, "ground_state": {"method": "r²SCAN", "program": "dft", "energy_above_hull_meV_per_atom": 0, "magnetic_order": "none"}, "notes_on_the_results": {"notes": ["Relaxing moves the nearest atoms: 12 Pd by under 0.01 Å on average.", "A learned potential (PET-OMat) gave DFT its first guess, and found no other low minimum by pushing the atoms around this vacancy.", "The remaining notes are on the crystal's structure and ground state.", "Learned potentials relaxed some other structures of this formula and put them higher, and DFT didn't calculate them, so one may still be lower.", "Spin–orbit coupling takes the ground state's density of states at the Fermi level from 0.21 to 0.16 per eV per atom."]}, "run_times": {"this_property": ["The learned potential PET-OMat, relaxations of a supercell with a vacancy (47 atoms, 1 defect position): 22 s on 16 vCPUs (Intel Xeon).", "r²SCAN relaxation in a fixed cell, 2 runs (3×3×3 k-mesh): 2.0 min (48 atoms, 4 steps) and 2.1 min (47 atoms, 3 steps) on 16 vCPUs (AMD EPYC).", "r²SCAN single point, 4 runs (47 atoms): from 30 s (3×3×3 k-mesh) to 5.1 min (192 k-points) on 16 vCPUs (AMD EPYC), summing to 9.7 min.", "r²SCAN single point, 2 runs (4 atoms): 6 s (324 k-points) and 27 s (2,304 k-points) on 4 vCPUs (AMD EPYC).", "Together these used 3.8 vCPU-hours.", "Its runs, timed or not, include those on the perfect crystal, but not any shared ones behind its element's energy."]}}